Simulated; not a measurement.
{"reaction": "Rh(hfac)(C2H4)2 + H2 → RhH(C2H4)2 + Hhfac", "what": "Exchange of hfac in bis(ethylene)(hexafluoroacetylacetonato)rhodium with H2, in the gas", "ligands": {"hfac": "hexafluoroacetylacetonato", "C2H4": "ethylene"}, "about": "Each species is calculated as one uncharged molecule in vacuum, in its lowest form found, whatever its form in a real solid, liquid or vapour. Molecules are chosen to fill series, and some have never been made.", "series": ["Exchange of X in Rh(C2H4)2X with H2, in the gas"], "method": {"program": "The DFT code, in Gaussian basis sets, with all electrons and scalar relativity (X2C).", "structures": "Shapes, conformers and spins were searched with the learned potential OrbMol-v2. The lowest few of each spin were then relaxed in PBE0-D3(BJ), which also gave the harmonic vibrations. That used x2c-TZVPPall on C and H, and the energies' basis on other atoms.", "energies": "Single points on those structures, each with a search for lower electronic states, in x2c-TZVPPall (quadruple zeta from K on) with added diffuse functions, and with no counterpoise correction. Open shells are unrestricted, and so is a singlet where that lowers it. Each species has the spin that is lowest in ωB97M-V, which is the main method. ωB97M(2) is a double hybrid. Its second-order term can fail badly for a partly filled d shell, above all in the first row.", "CCSD(T)": "On restricted Hartree–Fock orbitals, in x2c-TZVPPall, plus MP2's change on going to x2c-QZVPPall with added diffuse functions. Hf to Hg instead have cc-pwCVTZ-PP and cc-pwCVQZ-PP, with core potentials. The valence is correlated, with any shells just under it, and the rest is frozen. It isn't extrapolated to a complete basis.", "thermal_terms": "An ideal gas at 1 bar, of rigid rotors with PBE0-D3(BJ)'s unscaled harmonic vibrations. The entropy of modes under about 100 cm⁻¹ is damped by Grimme's formula. Only one conformer counts, so entropies and free energies of floppy molecules are rough. All the methods share these terms, and the spin–orbit shift.", "charges_and_bond_orders": "Intrinsic charges and spin populations come from the DFT code's own form of intrinsic atomic orbitals, and bond orders are Wiberg–Mayer indices in similar orbitals.", "spin_orbit_coupling": "Its shift is that of self-consistent two-component PBE0, in a triple-zeta basis with spin–orbit core potentials on heavy atoms. A light degenerate radical has its first-order lowering instead, and a free F, Cl or Br atom has its hydride's shift plus that lowering (an atom's from the DFT code's built-in PBE atom)."}, "check_against_measurements": "This reaction counts as unchecked, as the check had too few cases like it. On 30 measured exchange enthalpies (nearly all the mean, per ligand, of replacing all of a centre's halides, methyls or hydrides with HF or water), ωB97M-V is off by a mean of 5 kJ/mol (11%), and passes the marks that were set beforehand.", "check_of_the_search": "Of 139 random reactions that were searched again, with 2.5 times the effort and other random starts, 0 of 263 species and 2 of 32 saddles came out over 4 kJ/mol lower. The largest fall in a barrier was 41 kJ/mol (13%). The reaction enthalpies moved by a mean of 0.1 kJ/mol (0.04%). That leaves out 1 whose repeat hadn't ended.", "products_less_reactants": {"enthalpy_at_298_K_kJ_per_mol": {"ωB97M-V": 152.1, "PBE0-D3(BJ)": 139.0, "r²SCAN-D4": 158.0, "ωB97M(2)": 169.7, "CCSD(T)": 160.3}, "agreement": "The 5 values agree on its sign. They span 31 kJ/mol, or 20% of ωB97M-V's.", "its_parts_kJ_per_mol": {"ωB97M-V electronic energy": 144.8, "spin–orbit shift": -0.1, "PBE0-D3(BJ) zero-point energy": 13.4, "heating to 298 K": -6.0}, "PBE0-D3(BJ)_entropy_at_298_K_J_per_mol_K": 91, "ωB97M-V_Gibbs_energy_at_1_bar_kJ_per_mol": {"298 K": 125, "500 K": 106, "700 K": 87}, "D3(BJ)_dispersion's_part_of_PBE0's_value_kJ_per_mol": 15.8}, "barrier": {"path": "One step, in the reactant's spin, in which one molecule of the co-reactant binds to the centre, and passes a hydrogen to the leaving ligand's donor atom. No other mechanism was searched, and one may be faster. Oxidative addition followed by reductive elimination, a common path on a centre with d electrons to spare, wasn't searched.", "search": "It's the lowest found in 32 tries with the learned potential OrbMol-v2, refined in PBE0-D3(BJ). Only the potential's own saddle, which lies close by, was followed downhill to both sides.", "check_against_measurements": "This kind of step is unchecked, as the check had no such case. A check on 9 measured activation energies (of β-hydride elimination from alkyls of B, Al and Ga, and of the decay of SiH4, Si2H6 and GeH4) missed its marks, as only 5 gave a saddle in PBE0. With ωB97M-V added for such saddles, 9 of the same cases give one, and ωB97M-V is off by a mean of 10 kJ/mol (6.3%), and most on Si2H6, whose saddle lies under its products. Its changes between like molecules are 83% off, and too few are clear for a verdict.", "notes": ["In enthalpy the saddle lies below the separate products, so parting those takes more than this barrier."], "from_the_separate_reactants_to_the_saddle_without_tunnelling": {"enthalpy_at_298_K_kJ_per_mol": {"ωB97M-V": 115.0, "PBE0-D3(BJ)": 98.3, "r²SCAN-D4": 102.5, "ωB97M(2)": 120.2, "CCSD(T)": 120.9}, "agreement": "The 5 values agree on its sign. They span 23 kJ/mol, or 20% of ωB97M-V's.", "its_parts_kJ_per_mol": {"ωB97M-V electronic energy": 113.4, "spin–orbit shift": 0.1, "PBE0-D3(BJ) zero-point energy": 7.6, "heating to 298 K": -6.0}, "PBE0-D3(BJ)_entropy_at_298_K_J_per_mol_K": -97, "ωB97M-V_Gibbs_energy_at_1_bar_kJ_per_mol": {"298 K": 144, "500 K": 166, "700 K": 188}, "D3(BJ)_dispersion's_part_of_PBE0's_value_kJ_per_mol": -5.0}, "saddle_in_PBE0-D3(BJ)": {"imaginary_wavenumber_cm⁻¹": 958, "breaking": [{"bond": "H–H", "length_Å": 1.031, "order": 0.38}, {"bond": "Rh–O", "length_Å": 3.068, "order": 0.06}], "forming": [{"bond": "O–H", "length_Å": 1.245, "order": 0.37}, {"bond": "Rh–H", "length_Å": 1.658, "order": 0.39}], "moving_hydrogen's_intrinsic_charge_e": 0.23, "centre's_intrinsic_charge_e": 0.54, "atoms_Å": "Rh 0.000 0.000 0.000; F 1.919 -5.229 -1.973; C 1.637 -4.037 -2.501; F 0.435 -4.120 -3.075; F 2.534 -3.792 -3.453; C 1.628 -2.901 -1.462; O 1.484 -1.777 -2.013; C 1.791 -3.250 -0.132; C 1.695 -2.405 0.978; C 2.117 -2.981 2.346; F 2.586 -4.226 2.274; F 3.062 -2.217 2.890; F 1.067 -2.990 3.174; O 1.286 -1.234 1.070; H 2.034 -4.281 0.066; C -1.038 1.671 -0.737; C -1.355 0.553 -1.506; H -1.749 2.047 -0.011; H -0.321 2.402 -1.093; H -0.888 0.395 -2.470; H -2.305 0.046 -1.378; C -1.015 0.240 1.909; C -1.680 -0.724 1.193; H -0.251 -0.035 2.628; H -1.404 1.247 1.990; H -1.470 -1.777 1.345; H -2.614 -0.500 0.693; H 1.110 0.275 -1.200; H 1.199 -0.732 -1.398"}}, "rates": {"method": "Transition-state theory for this one path, with no tunnelling or recrossing, for a free precursor molecule in 100 Pa of the co-reactant. It's capped where the step or its reverse would outrun the collisions of hard spheres 5 Å across. Oxidative addition followed by reductive elimination, a common path on a centre with d electrons to spare, wasn't searched. It's the forward rate alone, in the high-pressure limit, so a small molecule at a reactor's pressure can be far slower, and a surface far faster. The rates aren't checked against measurements, and an error of 10 kJ/mol changes one 8-fold at 300 °C. The methods share their entropies, whose error can be tenfold too, and isn't in the spread.", "200 °C": {"log10_of_the_rate_per_s": {"ωB97M-V": -8.0, "PBE0-D3(BJ)": -6.1, "r²SCAN-D4": -6.6, "ωB97M(2)": -8.5, "CCSD(T)": -8.6}, "spread_across_methods_in_powers_of_ten": 2.5, "in_ωB97M-V": {"set_by": "the saddle", "ΔH_kJ_per_mol": 113, "log10_of_the_prefactor_of_exp(−ΔH/RT)_per_s": 4.5}}, "300 °C": {"log10_of_the_rate_per_s": {"ωB97M-V": -5.8, "PBE0-D3(BJ)": -4.2, "r²SCAN-D4": -4.6, "ωB97M(2)": -6.2, "CCSD(T)": -6.3}, "spread_across_methods_in_powers_of_ten": 2.1, "in_ωB97M-V": {"set_by": "the saddle", "ΔH_kJ_per_mol": 112, "log10_of_the_prefactor_of_exp(−ΔH/RT)_per_s": 4.4}}, "400 °C": {"log10_of_the_rate_per_s": {"ωB97M-V": -4.2, "PBE0-D3(BJ)": -2.9, "r²SCAN-D4": -3.3, "ωB97M(2)": -4.6, "CCSD(T)": -4.7}, "spread_across_methods_in_powers_of_ten": 1.8, "in_ωB97M-V": {"set_by": "the saddle", "ΔH_kJ_per_mol": 111, "log10_of_the_prefactor_of_exp(−ΔH/RT)_per_s": 4.4}}}, "species": [{"species": "Rh(hfac)(C2H4)2", "name": "bis(ethylene)(hexafluoroacetylacetonato)rhodium", "formula": "C9H9F6O2Rh", "spin": "singlet", "spins_tried": ["singlet", "triplet"], "starts_relaxed": {"by the learned potential": 38, "by DFT, until clearly higher": 5}, "in_PBE0-D3(BJ)": {"bonds_to_the_centre": [{"ligand": "hfac", "count": 1, "binds": "by 2 of its 2 possible donor atoms", "distances_Å": {"Rh–O": [2.052, 2.052]}, "sum_of_those_bonds'_orders": 0.64, "ligand's_intrinsic_charge_e": -0.58}, {"ligand": "C2H4", "count": 2, "binds": "by 2 of its 2 possible donor atoms", "distances_Å": {"Rh–C": [2.105, 2.105]}, "sum_of_those_bonds'_orders": 1.09, "ligand's_intrinsic_charge_e": -0.05}], "angles_degrees": {"C2H4–Rh–C2H4": [97], "C2H4–Rh–O": [86, 177], "O–Rh–O": [90]}, "centre's_charge_e": {"intrinsic": 0.68, "Bader": 0.7}, "dipole_moment_D": 2.38, "highest_filled_level_eV": -6.69, "orbital_gap_eV": 4.06, "zero_point_energy_kJ_per_mol": 466.1, "entropy_at_298_K_J_per_mol_K": 573, "strongest_harmonic_infrared_bands_[cm⁻¹,km/mol]": [[1198, 473], [1225, 170], [1239, 480], [1283, 443], [1688, 367]], "atoms_Å": "Rh 0.000 0.000 0.000; F 2.868 2.046 4.011; C 2.760 1.021 3.166; F 2.646 -0.094 3.889; F 3.894 0.945 2.468; C 1.563 1.155 2.212; O 1.467 0.188 1.422; C 0.752 2.281 2.322; C -0.356 2.503 1.511; C -1.175 3.785 1.728; F -2.435 3.475 2.035; F -1.190 4.511 0.610; F -0.692 4.550 2.707; O -0.814 1.789 0.589; H 0.995 3.016 3.071; C -1.864 -0.416 -0.884; C -1.061 0.250 -1.801; H -2.048 -1.479 -0.979; H -2.599 0.130 -0.303; H -1.164 1.321 -1.940; H -0.603 -0.281 -2.626; C 1.270 -1.385 -0.948; C 0.466 -2.053 -0.033; H 1.078 -1.459 -2.012; H 2.281 -1.098 -0.679; H 0.843 -2.289 0.956; H -0.367 -2.659 -0.367"}}, {"species": "H2", "name": "hydrogen", "formula": "H2", "smiles": "[H][H]", "spin": "singlet"}, {"species": "RhH(C2H4)2", "name": "bis(ethylene)hydridorhodium", "formula": "C4H9Rh", "spin": "singlet", "spins_tried": ["singlet", "triplet"], "starts_relaxed": {"by the learned potential": 38, "by DFT, until clearly higher": 3}, "in_PBE0-D3(BJ)": {"bonds_to_the_centre": [{"ligand": "H", "count": 1, "distances_Å": {"Rh–H": 1.5}, "bond_order": 0.91, "relaxed_force_constant_N_per_m": 308, "ligand's_intrinsic_charge_e": 0.0}, {"ligand": "C2H4", "count": 2, "binds": "by 2 of its 2 possible donor atoms", "distances_Å": {"Rh–C": [2.105, 2.126]}, "sum_of_those_bonds'_orders": 1.03, "ligand's_intrinsic_charge_e": -0.21}], "angles_degrees": {"C2H4–Rh–C2H4": [140], "C2H4–Rh–H": [90]}, "centre's_charge_e": {"intrinsic": 0.42, "Bader": 0.34}, "dipole_moment_D": 0.97, "highest_filled_level_eV": -6.51, "orbital_gap_eV": 4.97, "zero_point_energy_kJ_per_mol": 301.0, "entropy_at_298_K_J_per_mol_K": 348, "strongest_harmonic_infrared_bands_[cm⁻¹,km/mol]": [[368, 41], [456, 25], [1242, 88], [2293, 39], [3109, 29]], "atoms_Å": "Rh 0.000 0.000 0.000; H -1.224 0.590 -0.636; C 0.678 -0.703 -1.889; C 1.114 0.609 -1.679; H 1.371 -1.530 -1.757; H -0.150 -0.901 -2.561; H 0.630 1.443 -2.175; H 2.137 0.807 -1.368; C 0.136 1.709 1.222; C -0.593 0.731 1.906; H 1.181 1.887 1.464; H -0.363 2.551 0.754; H -0.117 0.157 2.697; H -1.673 0.809 1.983"}}, {"species": "Hhfac", "name": "hexafluoroacetylacetone (enol)", "formula": "C5H2F6O2", "smiles": "O=C(/C=C(\\O)C(F)(F)F)C(F)(F)F", "spin": "singlet"}], "run_times": ["search over shapes, conformers and spins, with the learned potential OrbMol-v2, 4 runs (2 to 27 atoms): 10 to 256 s each on 4 vCPUs (AMD EPYC, Intel Xeon).", "PBE0-D3(BJ) relaxations and vibrations, in the DFT code (27 atoms): 807 s on 16 vCPUs (AMD EPYC).", "single points in four functionals, with PBE0's charges and bond orders, in the DFT code, 2 runs (27 to 29 atoms): 333 to 345 s each on 16 vCPUs (AMD EPYC).", "PBE0-D3(BJ) relaxations and vibrations, in the DFT code, 2 runs (2 to 14 atoms): 3 to 204 s each on 4 vCPUs (AMD EPYC).", "single points in four functionals, with PBE0's charges and bond orders, in the DFT code, 2 runs (2 to 14 atoms): 10 to 247 s each on 4 vCPUs (AMD EPYC).", "PBE0-D3(BJ) relaxations and vibrations, in the DFT code (15 atoms): 81 s on 8 vCPUs (AMD EPYC).", "single points in four functionals, with PBE0's charges and bond orders, in the DFT code (15 atoms): 58 s on 8 vCPUs (AMD EPYC).", "PBE0 single points without and with spin–orbit coupling, in the DFT code, 2 runs (27 to 29 atoms): 23 to 32 s each on 16 vCPUs (AMD EPYC).", "CCSD(T) in a triple-zeta basis, and MP2 in a quadruple-zeta one, in the DFT code, 2 runs (27 to 29 atoms): 101 to 112 s each on one H200.", "PBE0 single points without and with spin–orbit coupling, in the DFT code, 2 runs (2 to 14 atoms): 3 to 14 s each on 4 vCPUs (AMD EPYC).", "CCSD(T) in a triple-zeta basis, and MP2 in a quadruple-zeta one, in the DFT code (2 atoms): 3 s on 4 vCPUs (AMD EPYC).", "CCSD(T) in a triple-zeta basis, and MP2 in a quadruple-zeta one, in the DFT code, 2 runs (14 to 15 atoms): 92 to 618 s each on 16 vCPUs (AMD EPYC).", "PBE0 single points without and with spin–orbit coupling, in the DFT code (15 atoms): 8 s on 8 vCPUs (AMD EPYC).", "search for the saddle point, with the learned potential OrbMol-v2 (29 atoms): 646 s on 4 vCPUs (AMD EPYC).", "PBE0-D3(BJ) saddle search and vibrations, in the DFT code (29 atoms): 291 s on 16 vCPUs (AMD EPYC)."]}